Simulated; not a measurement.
{"series": "Ions by the loss of H from MHF2Cl, in the gas", "what_changes": "the central atom, M", "about": "These values are gathered from the members' own records, and the series may have further members that aren't given here. A pair of members is compared in the methods that have both. The methods disagree on it if two put it in opposite orders, each by more than any stated margin, and it's otherwise too close to tell if one is within that margin. Signs are counted likewise. A percentage is null where the mean size is within the margin. Agreement between methods doesn't show that they're right.", "quantities": [{"quantity": "the threshold at 0 K of dissociative attachment, with the electron on what is lost, in eV", "methods_and_checks": ["A threshold is the least energy that an electron has to bring for the parts at rest, with no barrier or resonance calculated, and a negative one means that the step gives out energy. Single points in PySCF, in a triple-zeta basis with diffuse functions (quadruple zeta for CCSD(T)), on ωB97X-D3(BJ) structures, with a shared spin–orbit shift and, unless the value is vertical, zero-point energy. A member may never have been made. Each ion has the lowest form that any start reached. Other isomers weren't searched for, and may lie lower. Thresholds of attachment aren't checked against measurements."], "members": [{"member": "e⁻ + CHF2Cl → CF2Cl + H⁻", "ωB97M-V": 3.55, "PBE0-D3(BJ)": 3.53, "r²SCAN-D4": 3.38, "B2GP-PLYP-D3(BJ)": 3.7, "CCSD(T)": 3.61}, {"member": "e⁻ + SiHF2Cl → SiF2Cl + H⁻", "ωB97M-V": 3.39, "PBE0-D3(BJ)": 3.33, "r²SCAN-D4": 3.24, "B2GP-PLYP-D3(BJ)": 3.54, "CCSD(T)": 3.45}, {"member": "e⁻ + GeHF2Cl → GeF2Cl + H⁻", "ωB97M-V": 2.7, "PBE0-D3(BJ)": 2.77, "r²SCAN-D4": 2.67, "B2GP-PLYP-D3(BJ)": 2.95, "CCSD(T)": 2.88}], "agreement": {"margin": 0.05, "all methods": {"on_each_member's_sign": {"agree": 3, "disagree": 0}, "on_each_pair's_order": {"agree": 3, "disagree": 0}}, "PBE0-D3(BJ) against ωB97M-V": {"on_each_member's_sign": {"agree": 3, "disagree": 0}, "on_each_pair's_order": {"agree": 3, "disagree": 0}, "mean_difference": -0.00333, "mean_absolute_difference_as_percent_of_the_mean_size": 1.6, "mean_absolute_difference_in_changes_between_members_as_percent_of_their_mean_size": 15.3}, "r²SCAN-D4 against ωB97M-V": {"on_each_member's_sign": {"agree": 3, "disagree": 0}, "on_each_pair's_order": {"agree": 3, "disagree": 0}, "mean_difference": -0.117, "mean_absolute_difference_as_percent_of_the_mean_size": 3.6, "mean_absolute_difference_in_changes_between_members_as_percent_of_their_mean_size": 16.5}, "B2GP-PLYP-D3(BJ) against ωB97M-V": {"on_each_member's_sign": {"agree": 3, "disagree": 0}, "on_each_pair's_order": {"agree": 3, "disagree": 0}, "mean_difference": 0.183, "mean_absolute_difference_as_percent_of_the_mean_size": 5.7, "mean_absolute_difference_in_changes_between_members_as_percent_of_their_mean_size": 11.8}, "CCSD(T) against ωB97M-V": {"on_each_member's_sign": {"agree": 3, "disagree": 0}, "on_each_pair's_order": {"agree": 3, "disagree": 0}, "mean_difference": 0.1, "mean_absolute_difference_as_percent_of_the_mean_size": 3.1, "mean_absolute_difference_in_changes_between_members_as_percent_of_their_mean_size": 14.1}}}, {"quantity": "the threshold at 0 K of dissociative ionisation, in eV", "methods_and_checks": ["A threshold is the least energy that an electron has to bring for the parts at rest, with no barrier or resonance calculated, and a negative one means that the step gives out energy. Single points in PySCF, in a triple-zeta basis with diffuse functions (quadruple zeta for CCSD(T)), on ωB97X-D3(BJ) structures, with a shared spin–orbit shift and, unless the value is vertical, zero-point energy. A member may never have been made. Each ion has the lowest form that any start reached. Other isomers weren't searched for, and may lie lower. The check that follows covers only the members that are marked as within it. On 16 measured thresholds of dissociative ionisation (of halomethanes, three hydrides and three carbonyls), ωB97M-V is off by a mean of 0.25 eV (2.1%), which passes the limit of 3% that was set beforehand, as do its trends."], "members": [{"member": "e⁻ + CHF2Cl → CF2Cl⁺ + H + 2 e⁻", "note": "It's within the check.", "ωB97M-V": 12.69, "PBE0-D3(BJ)": 12.65, "r²SCAN-D4": 12.62, "B2GP-PLYP-D3(BJ)": 12.72, "CCSD(T)": 12.83}, {"member": "e⁻ + SiHF2Cl → SiF2Cl⁺ + H + 2 e⁻", "ωB97M-V": 12.6, "PBE0-D3(BJ)": 12.59, "r²SCAN-D4": 12.6, "B2GP-PLYP-D3(BJ)": 12.59, "CCSD(T)": 12.69}, {"member": "e⁻ + GeHF2Cl → GeF2Cl⁺ + H + 2 e⁻", "ωB97M-V": 12.87, "PBE0-D3(BJ)": 12.81, "r²SCAN-D4": 12.86, "B2GP-PLYP-D3(BJ)": 12.84, "CCSD(T)": 12.94}], "agreement": {"margin": 0.05, "all methods": {"on_each_member's_sign": {"agree": 3, "disagree": 0}, "on_each_pair's_order": {"agree": 2, "disagree": 0, "too_close_to_tell": 1}}, "PBE0-D3(BJ) against ωB97M-V": {"on_each_member's_sign": {"agree": 3, "disagree": 0}, "on_each_pair's_order": {"agree": 3, "disagree": 0}, "mean_difference": -0.0367, "mean_absolute_difference_as_percent_of_the_mean_size": 0.3, "mean_absolute_difference_in_changes_between_members_as_percent_of_their_mean_size": 18.5}, "r²SCAN-D4 against ωB97M-V": {"on_each_member's_sign": {"agree": 3, "disagree": 0}, "on_each_pair's_order": {"agree": 2, "disagree": 0, "too_close_to_tell": 1}, "mean_difference": -0.0267, "mean_absolute_difference_as_percent_of_the_mean_size": 0.2, "mean_absolute_difference_in_changes_between_members_as_percent_of_their_mean_size": 25.9}, "B2GP-PLYP-D3(BJ) against ωB97M-V": {"on_each_member's_sign": {"agree": 3, "disagree": 0}, "on_each_pair's_order": {"agree": 3, "disagree": 0}, "mean_difference": -0.00333, "mean_absolute_difference_as_percent_of_the_mean_size": 0.2, "mean_absolute_difference_in_changes_between_members_as_percent_of_their_mean_size": 22.2}, "CCSD(T) against ωB97M-V": {"on_each_member's_sign": {"agree": 3, "disagree": 0}, "on_each_pair's_order": {"agree": 3, "disagree": 0}, "mean_difference": 0.1, "mean_absolute_difference_as_percent_of_the_mean_size": 0.8, "mean_absolute_difference_in_changes_between_members_as_percent_of_their_mean_size": 25.9}}}, {"quantity": "the threshold at 0 K of dissociative attachment, with the electron on what remains, in eV", "methods_and_checks": ["A threshold is the least energy that an electron has to bring for the parts at rest, with no barrier or resonance calculated, and a negative one means that the step gives out energy. Single points in PySCF, in a triple-zeta basis with diffuse functions (quadruple zeta for CCSD(T)), on ωB97X-D3(BJ) structures, with a shared spin–orbit shift and, unless the value is vertical, zero-point energy. A member may never have been made. Each ion has the lowest form that any start reached. Other isomers weren't searched for, and may lie lower. Thresholds of attachment aren't checked against measurements."], "members": [{"member": "e⁻ + CHF2Cl → CF2Cl⁻ + H", "ωB97M-V": 2.23, "PBE0-D3(BJ)": 2.31, "r²SCAN-D4": 2.18, "B2GP-PLYP-D3(BJ)": 2.27, "CCSD(T)": 2.29}, {"member": "e⁻ + SiHF2Cl → SiF2Cl⁻ + H", "ωB97M-V": 1.39, "PBE0-D3(BJ)": 1.4, "r²SCAN-D4": 1.51, "B2GP-PLYP-D3(BJ)": 1.49, "CCSD(T)": 1.54}, {"member": "e⁻ + GeHF2Cl → GeF2Cl⁻ + H", "ωB97M-V": -0.39, "PBE0-D3(BJ)": -0.35, "r²SCAN-D4": -0.32, "B2GP-PLYP-D3(BJ)": -0.32, "CCSD(T)": -0.21}], "agreement": {"margin": 0.05, "all methods": {"on_each_member's_sign": {"agree": 3, "disagree": 0}, "on_each_pair's_order": {"agree": 3, "disagree": 0}}, "PBE0-D3(BJ) against ωB97M-V": {"on_each_member's_sign": {"agree": 3, "disagree": 0}, "on_each_pair's_order": {"agree": 3, "disagree": 0}, "mean_difference": 0.0433, "mean_absolute_difference_as_percent_of_the_mean_size": 3.2, "mean_absolute_difference_in_changes_between_members_as_percent_of_their_mean_size": 2.7}, "r²SCAN-D4 against ωB97M-V": {"on_each_member's_sign": {"agree": 3, "disagree": 0}, "on_each_pair's_order": {"agree": 3, "disagree": 0}, "mean_difference": 0.0467, "mean_absolute_difference_as_percent_of_the_mean_size": 6.0, "mean_absolute_difference_in_changes_between_members_as_percent_of_their_mean_size": 6.5}, "B2GP-PLYP-D3(BJ) against ωB97M-V": {"on_each_member's_sign": {"agree": 3, "disagree": 0}, "on_each_pair's_order": {"agree": 3, "disagree": 0}, "mean_difference": 0.07, "mean_absolute_difference_as_percent_of_the_mean_size": 5.2, "mean_absolute_difference_in_changes_between_members_as_percent_of_their_mean_size": 2.3}, "CCSD(T) against ωB97M-V": {"on_each_member's_sign": {"agree": 3, "disagree": 0}, "on_each_pair's_order": {"agree": 3, "disagree": 0}, "mean_difference": 0.13, "mean_absolute_difference_as_percent_of_the_mean_size": 9.7, "mean_absolute_difference_in_changes_between_members_as_percent_of_their_mean_size": 4.6}}}]}